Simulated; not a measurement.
{"formula": "Mg13In16", "space_group": "I-43m", "property": "electric field gradients and quadrupole couplings", "method": {"name": "r²SCAN", "program": "dft", "known_error": "In our tests on 74 crystals, 83 quadrupole couplings of various elements lay typically 10% from the measured ones, and within 25% four times in five, though small ones can be far off."}, "notes": ["The gradients are for atoms at rest. Vzz is the tensor's principal value of largest size. A coupling is the size of eQVzz/h, for the isotope's tabulated quadrupole moment Q (Stone, IAEA, INDC(NDS)-0833, 2021). A site's number counts its element's sites in the structure's order.", "Spin–orbit coupling is left out, which can move the gradients at and beside In. In our tests it moved some heavy elements' by next to nothing, and Bi's in Bi₂Se₃ by over half."], "caution": "Some of these results are doubtful; see the notes after them.", "structure": {"cell": {"a": 11.129}, "sites": [["Mg", "2a", 0, 0, 0], ["Mg", "24g", 0.1402, 0.1402, 0.4487], ["In", "8c", 0.168, 0.168, 0.168], ["In", "24g", 0.0955, 0.0955, 0.709]], "relaxed_in": "r²SCAN", "starting_structure": "a guess, made by putting other elements into another crystal's structure, and relaxing or resizing it with learned potentials"}, "values": {"sites": {"Mg1": {"Vzz_1e21_V_per_m2": 0.0}, "Mg2": {"Vzz_1e21_V_per_m2": 0.43, "asymmetry": 0.33, "isotope": "25Mg", "quadrupole_coupling_size_MHz": 2.05, "highest_NQR_line_MHz": 0.602}, "In1": {"Vzz_1e21_V_per_m2": -3.25, "asymmetry": 0.0, "Vzz_axis": "along ⟨111⟩ (towards a neighbouring Mg)", "isotope": "115In", "quadrupole_coupling_size_MHz": 60.6, "highest_NQR_line_MHz": 10.1}, "In2": {"Vzz_1e21_V_per_m2": 2.83, "asymmetry": 0.21, "Vzz_axis": "along ⟨110⟩ (towards a neighbouring In)", "isotope": "115In", "quadrupole_coupling_size_MHz": 52.9, "highest_NQR_line_MHz": 8.79}}}, "ground_state": {"method": "r²SCAN", "program": "dft", "energy_above_hull_meV_per_atom": 53, "magnetic_order": "none"}, "notes_on_the_results": {"notes": ["At In1, a coarser mesh of k-points changes the gradient by 8%.", "By Löwdin's projections, In1's p orbital along the axis of Vzz holds 0.76 electrons, and the two across it 0.66 each on average; In2's p orbital along the axis of Vzz holds 0.77 electrons, and the two across it 0.95 each on average. These counts move charge from anions to cations, so they compare only between sites with like neighbours, and to about 0.03 electron. In our tests an imbalance of under 0.2 electron followed the gradient poorly.", "At Mg2, a coarser mesh of k-points may change the gradient by up to a quarter, or by 0.04 × 10²¹ V/m² where it is small."]}, "run_times": {"this_property": ["r²SCAN single point with electric field gradients, 2 runs (29 atoms): 11 s (6×6×6 k-mesh) and 14 s (5×5×5 k-mesh) on 16 vCPUs.", "r²SCAN single point (29 atoms, 5×5×5 k-mesh): 61 s on 16 vCPUs (Intel Xeon).", "Together these used 23 vCPU-minutes."]}}